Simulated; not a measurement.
{"formula": "HfCu4ZnAl2", "space_group": "R-3m", "property": "relaxed structure and formation energy", "method": {"name": "r²SCAN", "program": "dft", "known_error": "On alloys and other crystals with few anions or none in our tests, it missed measured formation enthalpies by 0.05 eV per atom and volumes by 1.5% on average. Its competing phases and elements may have used any of our builds. Put on one zero, their energies agreed within 0.13 meV per atom in nine of ten, but about one magnetic run in fifty ended in another state."}, "notes": ["A learned potential took the relaxation's first steps, and DFT finished it. No distortion of lower symmetry was looked for, except any that an order of spins or orbitals brings, so the crystal may be unstable against one.", "The values with spin–orbit coupling rest on a further run, with no atom moved. All the others leave it out.", "The hull is built from a list of measured and predicted phases of these elements, in the same method. Most of those were relaxed by a learned potential and then loosely by DFT, which in a few left the potential's cell as it was.", "In our tests the cohesive energies of 22 transition metals missed by 0.4 eV per atom on average, and a compound carries its elements' errors in proportion.", "The states at the Fermi level are averaged over about 0.1 eV.", "A label such as Cu1 counts that element's sites, in the structure's order.", "The formation energy is relative to hcp Hf, fcc Cu, hcp Zn and fcc Al.", "Our list of phases has no other structure of this formula, so none was compared."], "values": {"formation_energy_eV_per_atom": -0.228, "energy_above_hull_meV_per_atom": 76, "cohesive_energy_eV_per_atom": 4.05, "band_gap_eV": 0.0, "states_at_fermi_level_per_eV_per_atom": 0.38, "unenhanced_sommerfeld_coefficient_mJ_per_K2_per_mol_of_atoms": 0.88, "density_g_per_cm3": 8.26, "volume_Å3_per_atom": 13.88, "magnetic_order": "none", "formation_energy_with_spin_orbit_eV_per_atom": -0.228, "band_gap_with_spin_orbit_eV": 0.0, "states_at_fermi_level_with_spin_orbit_per_eV_per_atom": 0.38, "dimensions_of_bonding": 3, "is_polar": false, "nearest_neighbours_Å": {"Cu–Zn": 2.44, "Cu–Al": 2.47, "Hf–Cu": 2.72}, "neighbours": {"Hf": "8 Cu (6 at 2.72 and 2 at 2.85 Å) and 6 Al at 3.04 Å", "Cu1": "3 Zn at 2.55 Å, 4 Al (3 at 2.59 and 1 at 2.73 Å), 1 Hf at 2.85 Å and 6 Cu (3 at 2.86 and 3 at 2.97 Å)", "Cu2": "1 Zn at 2.44 Å, 4 Al (3 at 2.47 and 1 at 3.16 Å), 3 Hf at 2.72 Å and 3 Cu at 2.86 Å", "Zn": "8 Cu (2 at 2.44 and 6 at 2.55 Å) [cube]", "Al": "8 Cu (7 at 2.47 to 2.73 and 1 at 3.16 Å), 3 Zn at 3.03 Å and 3 Hf at 3.04 Å"}, "lowest_mixture_of_other_formulas": [{"formula": "Hf6Cu16Al7", "space_group": "Fm-3m", "share_of_atoms": 0.511, "formation_energy_eV_per_atom": -0.364, "structure_is_by_analogy": true}, {"formula": "HfCu6Al6", "space_group": "Immm", "share_of_atoms": 0.251, "formation_energy_eV_per_atom": -0.34, "structure_is_from": "Alexandria"}, {"formula": "Cu5Zn8", "space_group": "I-43m", "share_of_atoms": 0.203, "formation_energy_eV_per_atom": -0.126, "structure_is_from": "the Materials Project"}, {"formula": "Cu9Al4", "space_group": "P-43m", "share_of_atoms": 0.035, "formation_energy_eV_per_atom": -0.23, "structure_is_from": "the Materials Project"}], "energy_above_that_mixture_meV_per_atom": 76}, "structure": {"cell": {"a": 4.147, "c": 22.357}, "sites": [["Hf", "3a", 0, 0, 0], ["Cu", "6c", 0, 0, 0.1275], ["Cu", "6c", 0, 0, 0.3907], ["Zn", "3b", 0, 0, 0.5], ["Al", "6c", 0, 0, 0.2495]], "relaxed_in": "r²SCAN", "before_relaxation": {"source": "a calculated one from the Alexandria database", "space_group": "R-3m", "cell": {"a": 4.187, "c": 22.601}, "sites": [["Hf", "3a", 0, 0, 0], ["Cu", "6c", 0, 0, 0.1271], ["Cu", "6c", 0, 0, 0.3896], ["Zn", "3b", 0, 0, 0.5], ["Al", "6c", 0, 0, 0.2504]]}}, "notes_on_the_results": {"notes": ["No lower state came from starting with parallel or opposed spins."]}, "run_times": {"relaxation_and_ground_state": ["The learned potential PET-MAD, first guess at the structure, which DFT may not use (8 atoms): 12 s on 4 vCPUs (AMD EPYC).", "r²SCAN single point, 8 runs: from 8 s (8 atoms, 338 k-points, light settings) to 20 s (16 atoms, 169 k-points, spin-polarised, light settings) on 4 vCPUs, summing to 1.7 min.", "r²SCAN single point, 2 runs (16 atoms, 196 k-points, spin-polarised, light settings): 12 to 25 s each on 16 vCPUs.", "r²SCAN relaxation (8 atoms, 392 k-points, 6 steps): 24 s on 4 vCPUs (AMD EPYC).", "r²SCAN single point with band energies (8 atoms, 400 k-points, bands at 213 k-points): 9 s on 16 vCPUs (AMD EPYC).", "r²SCAN single point with density of states (8 atoms, 196 k-points, 1,568-point k-mesh for the density of states): 19 s on 4 vCPUs (Intel Xeon).", "r²SCAN+SOC single point with density of states (8 atoms, 196 k-points, 1,568-point k-mesh for the density of states): 19 s on 16 vCPUs (AMD EPYC).", "Together these used 28 vCPU-minutes."]}}